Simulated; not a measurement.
{"formula": "RuAl", "space_group": "Pm-3m", "property": "the elastic constants, and the bulk, shear and Young's moduli", "method": {"name": "small strains, starting from the crystal as relaxed in OFR2", "program": "VASP 6.6.1", "run_in": "OFR2", "as_run": ["VASP strained the relaxed crystal, in OFR2."], "in_general": "The cell is strained slightly along each independent direction, its atoms are relaxed, and the elastic constants are read from the stresses, in the ground state's own method and magnetic order. The moduli are Hill's means for a dense polycrystal at 0 K. They say how a perfect crystal gives at first, and nothing of when it yields or breaks. Our DFT code, VASP or ABINIT gives the forces and stresses, and our own scripts fit the constants to them. Outside our DFT code they also relax the atoms, and they correct VASP's stress for its cutoff."}, "notes": ["VASP strained the relaxed crystal, in OFR2."], "structure": {"cell": {"a": 2.977}, "sites": [["Ru", "1a", 0, 0, 0], ["Al", "1b", 0.5, 0.5, 0.5]], "relaxed_in": "OFR2", "starting_structure": "a measured one from the Crystallography Open Database"}, "values": {"bulk_modulus_in_GPa": 222, "shear_modulus_in_GPa": 113, "Young's_modulus_in_GPa": 289}, "notes_on_the_results": {"notes": ["Elastic constants in GPa (atoms relaxed under strains of about 2%): C₁₁ = 339, C₁₂ = 163, C₄₄ = 133.", "A polycrystal, by Hill's mean: bulk modulus 222 GPa, shear modulus 113 GPa, Young's modulus 289 GPa, Poisson's ratio 0.28."]}, "run_times": {"this_calculation": ["The learned potential PET-OMat, finite-difference Hessian to precondition DFT's relaxation, 2 runs (2 atoms): 1 to 2 s each on 4 vCPUs (Intel Xeon).", "VASP, OFR2 relaxation in a fixed cell for the elastic constants, 2 runs (2 atoms, 27×27×27 k-mesh, 1 step): 2.0 to 2.1 min each on 32 vCPUs.", "Together these used 2.2 vCPU-hours."]}}